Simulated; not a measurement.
{"formula": "Cs3MnF7", "space_group": "P4/mbm", "property": "electric field gradients and quadrupole couplings", "method": {"name": "r²SCAN+U (U = 1.7 eV on Mn)", "program": "dft", "known_error": "In our tests on 74 crystals, none a known magnet or with a U, 83 quadrupole couplings lay typically 10% from the measured ones, but small ones can be far off, and in four salts with nearly degenerate d orbitals Fe's Mössbauer splittings were mostly 1.6 to 3 times too large."}, "notes": ["The gradients are for atoms at rest. Vzz is the tensor's principal value of largest size. A coupling is the size of eQVzz/h, for the isotope's tabulated quadrupole moment Q (Stone, IAEA, INDC(NDS)-0833, 2021). A site's number counts its element's sites in the structure's order.", "The gradients are those of the magnetic state, whose order, uneven filling of the orbitals or slight distortion can give a site a gradient or an asymmetry that the structure's symmetry forbids. Where it makes a site's atoms differ, the largest is given. An NQR line leaves out the hyperfine field of that order, which would split it.", "The remaining notes are on the crystal's structure and ground state.", "In our tests on five chlorides and bromides, the gap in r²SCAN with a U was up to 1.5 eV too narrow. We have tested no fluoride, whose gap may be several eV too narrow.", "r²SCAN+U can choose the wrong magnetic order, or give one to a crystal that really has none."], "caution": "Some of these results are doubtful; see the notes after them.", "values": {"sites": {"Cs1": {"Vzz_1e21_V_per_m2": -2.57, "asymmetry": 0.0, "isotope": "133Cs", "quadrupole_coupling_size_MHz": 0.213, "highest_NQR_line_MHz": 0.046}, "Cs2": {"Vzz_1e21_V_per_m2": 2.61, "asymmetry": 0.98, "isotope": "133Cs", "quadrupole_coupling_size_MHz": 0.216, "highest_NQR_line_MHz": 0.042}, "Mn": {"Vzz_1e21_V_per_m2": -0.38, "asymmetry": 0.68, "Vzz_axis": "at right angles to c (towards a neighbouring F)", "isotope": "55Mn", "quadrupole_coupling_size_MHz": 3.06, "highest_NQR_line_MHz": 0.854}, "F1": {"Vzz_1e21_V_per_m2": 0.49, "asymmetry": 0.0}, "F2": {"Vzz_1e21_V_per_m2": 12.8, "asymmetry": 0.01}, "F3": {"Vzz_1e21_V_per_m2": 13.2, "asymmetry": 0.05}}}, "structure": {"cell": {"a": 8.337, "c": 6.24}, "sites": [["Cs", "2a", 0, 0, 0], ["Cs", "4h", 0.1914, 0.6914, 0.5], ["Mn", "2d", 0, 0.5, 0], ["F", "2b", 0, 0, 0.5], ["F", "4g", 0.1537, 0.6537, 0], ["F", "8k", 0.3919, 0.8919, 0.2072]], "relaxed_in": "r²SCAN+U (U = 1.7 eV on Mn)", "starting_structure": "a measured one from the Crystallography Open Database"}, "ground_state": {"method": "r²SCAN+U", "program": "dft", "energy_above_hull_meV_per_atom": 0, "magnetic_order": "ferromagnetic", "kind_of_order_is_decided_in_this_method": false}, "notes_on_the_results": {"notes": ["By Löwdin's projections, Mn's d orbitals hold 4.77 electrons, and dxy + dx²−y² − (dxz + dyz)/2 − dz² is −0.01, with z along the axis of Vzz. These counts move charge from anions to cations, so they compare only between sites with like neighbours, and to about 0.03 electron. A positive imbalance makes Vzz more positive, but uneven p orbitals, which aren't counted, often outweigh it.", "Where the asymmetry is near 1, Vzz's sign and axis say little.", "The remaining notes are on the crystal's structure and ground state.", "The magnetic order is undecided, since the lowest states are too close to rank with confidence."]}, "run_times": {"this_property": ["r²SCAN+U single point with electric field gradients (22 atoms, 128 k-points, spin-polarised): 32 s on 16 vCPUs (AMD EPYC).", "r²SCAN+U single point (22 atoms, 128 k-points, spin-polarised): 41 s on 16 vCPUs (AMD EPYC).", "Together these used 19 vCPU-minutes."]}}